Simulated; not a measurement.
{"formula": "SrBiO3", "space_group": "R-3c", "property": "orbital make-up of the electronic states", "method": {"name": "r²SCAN, with Löwdin's projections of the states", "program": "our DFT code", "known_error": "In our tests on 61 crystals, our DFT code and VASP agreed within 0.05 eV on a centre and 1 point on a share nine times in ten, but another choice of orbitals often changes a share by 10 to 60% of itself, and typically moves a centre by 0.1 eV, or by 0.3 for an early metal's d and 0.7 for a metal's p."}, "notes": ["Our DFT code projects the states on free atoms' orbitals, made orthogonal by Löwdin's method, and our own script averages over energy, so counts and shares are approximate.", "A shell's centre is the mean energy of the middle 80% of its filled states, over all its element's atoms, and its marks are the means around their 10% and 90% points. Its count includes its share of the bonds, so a formally empty shell has one too.", "What a shell has below the lowest energy that is counted, as in the 2s bands of N, O and F, is left out, so its count can be short.", "Energies are from the Fermi level, and states are counted down to −12 eV, or −17 for Bi 6s. A shell may have gaps between its marks, so its centre is a mean and needn't be a level. Weight in a distant band can pull a mark far out, and the centre too.", "Densities of states are of both spins, and are converged to about 5%, except beside narrow peaks and in dips. Those at the Fermi level are averaged over about 0.1 eV, so beside a steep edge they take in its tail.", "The rest of the states lies in shells that aren't named, such as most elements' outer s, or in no orbital, as between the atoms. Most metals' empty p shells aren't projected on, so their neighbours' counts and shares take in part of that weight.", "The empty d shell of Sr is projected on for the shares, and not for the counts.", "The d shell of Sr is wide enough to take in part of the neighbours' states, so its weight at the Fermi level can be too high.", "These states are calculated without spin–orbit coupling, which would split Bi 6p."], "caution": "The crystal's structure or ground state is in some doubt; see the notes after the results.", "values": {"filled_shells": {"Bi 6s": {"electrons_per_atom": 1.4, "centre_eV": -9.13, "lower_mark_eV": -11.6, "upper_mark_eV": -1.0}, "Bi 6p": {"electrons_per_atom": 1.2, "centre_eV": -5.2, "lower_mark_eV": -6.7, "upper_mark_eV": -3.4}, "O 2p": {"electrons_per_atom": 5.1, "centre_eV": -3.37, "lower_mark_eV": -6.0, "upper_mark_eV": -2.2}}, "states_at_the_fermi_level_per_eV_per_atom": 0.18, "mean_states_per_eV_per_atom_in_ranges_from_the_fermi_level": {"−1.5 to 0 eV": 0.12, "−0.3 to 0 eV": 0.18, "0 to 0.3 eV": 0.16, "0 to 1.5 eV": 0.12}, "shares_at_the_fermi_level_percent": {"O 2p": 61, "Bi 6s": 26, "Bi 6p": 5, "Sr 4d": 1, "the rest": 5}, "states_at_the_fermi_level_per_eV_per_atom_of_its_element": {"Sr 4d": 0.013, "Bi 6s": 0.24, "Bi 6p": 0.049, "O 2p": 0.18}}, "structure": {"cell": {"a": 6.078, "c": 14.659}, "sites": [["Sr", "6a", 0, 0, 0.25], ["Bi", "6b", 0, 0, 0], ["O", "18e", 0.4115, 0, 0.25]], "relaxed_in": "r²SCAN", "starting_structure": "a calculated one from the Open Quantum Materials Database"}, "ground_state": {"method": "r²SCAN", "program": "our DFT code", "energy_above_hull_meV_per_atom": 48, "magnetic_order": "none"}, "notes_on_the_results": {"notes": ["Within 1.5 eV of the Fermi level the density of states, per eV and atom and averaged over about 0.1 eV, is highest (0.18) at −0.15 eV. It stays above half of that from −1.38 to +1.23 eV. Within 1.5 eV of the Fermi level it is lowest (0.046) at the upper end of that range.", "The remaining notes are on the crystal's structure and ground state.", "The crystal lies 48 meV per atom above another structure of this formula, a measured one (COD 1008815) in space group P2_1/c.", "By the formula's charges, its Bi has a partly filled s shell, so in the real crystal those ions may split into two valences and open a gap. In our tests BaBiO₃, SrBiO₃ and BiO₂ were metals with one Bi site, but had gaps in lower forms with two."]}, "run_times": {"this_property": ["Our DFT code, r²SCAN single point with density of states, 2 runs (10 atoms, 7×7×7 k-mesh, 13×13×13 k-mesh for the density of states): 15 to 16 s each on 16 vCPUs (AMD EPYC).", "Of these, the runs added for the analysis of the shells (methods run: r²SCAN) used 4.3 vCPU-minutes.", "Of these, the runs added for the analysis of the Fermi level (methods run: r²SCAN) used 4.0 vCPU-minutes.", "A calculation may also rest on runs that weren't added for it."]}}